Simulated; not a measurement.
{"formula": "Co5Pt4", "space_group": "I4/mmm", "property": "orbital make-up of the electronic states", "method": {"name": "r²SCAN, with Löwdin's projections of the states", "program": "our DFT code", "known_error": "In our tests on 61 crystals, our DFT code and VASP agreed within 0.05 eV on a centre and 1 point on a share nine times in ten, but another choice of orbitals often changes a share by 10 to 60% of itself, and typically moves a centre by 0.1 eV, or by 0.3 for an early metal's d and 0.7 for a metal's p."}, "notes": ["Our DFT code projects the states on free atoms' orbitals, made orthogonal by Löwdin's method, and our own script averages over energy, so counts and shares are approximate.", "A shell's centre is the mean energy of the middle 80% of its filled states, over all its element's atoms, and its marks are the means around their 10% and 90% points. Its count includes its share of the bonds, so a formally empty shell has one too.", "Energies are from the Fermi level, and states are counted down to −12 eV. A shell may have gaps between its marks, so its centre is a mean and needn't be a level. Weight in a distant band can pull a mark far out, and the centre too.", "Densities of states are of both spins, and are converged to about 5%, except beside narrow peaks and in dips. Those at the Fermi level are averaged over about 0.1 eV, so beside a steep edge they take in its tail.", "The rest of the states lies in shells that aren't named, such as most elements' outer s, or in no orbital, as between the atoms. Most metals' empty p shells aren't projected on, so their neighbours' counts and shares take in part of that weight.", "These states are calculated without spin–orbit coupling, which would split Pt 5d.", "The remaining notes are on the crystal's structure and ground state.", "r²SCAN puts the magnetic metals Cr, Fe and Co too low in energy beside many of their compounds, so one that has been made can seem unstable, most of all where that element is among its competing phases.", "r²SCAN can give a metal moments that are too large, or that the real one lacks, and can choose the wrong order."], "values": {"filled_shells": {"Co 3d": {"electrons_per_atom": 7.7, "centre_eV": -2.81, "lower_mark_eV": -5.1, "upper_mark_eV": -0.8}, "Pt 5d": {"electrons_per_atom": 9.0, "centre_eV": -3.74, "lower_mark_eV": -6.1, "upper_mark_eV": -1.0}}, "states_at_the_fermi_level_per_eV_per_atom": 0.56, "mean_states_per_eV_per_atom_in_ranges_from_the_fermi_level": {"−1.5 to 0 eV": 1.18, "−0.3 to 0 eV": 0.73, "0 to 0.3 eV": 0.84, "0 to 1.5 eV": 0.95}, "shares_at_the_fermi_level_percent": {"Co 3d": 59, "Pt 5d": 25, "the rest": 16}, "states_at_the_fermi_level_per_eV_per_atom_of_its_element": {"Co 3d": 0.59, "Pt 5d": 0.31}}, "structure": {"cell": {"a": 7.953, "c": 3.73}, "sites": [["Co", "2a", 0, 0, 0], ["Co", "8i", 0.3492, 0, 0], ["Pt", "8h", 0.3337, 0.3337, 0]], "relaxed_in": "r²SCAN", "starting_structure": "a calculated one from the Alexandria database"}, "ground_state": {"method": "r²SCAN", "program": "our DFT code", "energy_above_hull_meV_per_atom": 61, "magnetic_order": "ferromagnetic"}, "notes_on_the_results": {"notes": ["Within 1.5 eV of the Fermi level the density of states, per eV and atom and averaged over about 0.1 eV, is highest (1.94) at the lower end of that range. Within 1.5 eV of the Fermi level it is lowest (0.39) at the upper end of that range.", "The remaining notes are on the crystal's structure and ground state.", "Another structure of this formula, one from Alexandria in space group I4/mmm too but with its atoms arranged differently, lies 39 meV per atom below the crystal."]}, "run_times": {"this_property": ["Our DFT code, r²SCAN single point with density of states (9 atoms, 11×11×11 k-mesh, 19×19×19 k-mesh for the density of states, spin-polarised): 73 s on 16 vCPUs (AMD EPYC)."]}}